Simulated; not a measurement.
{"formula": "Na4IrO4", "space_group": "I4/m", "property": "refractive index and optical absorption", "method": {"name": "r²SCAN by independent particles, moved to HSE06's gap, without excitons, local fields, phonons or spin–orbit coupling", "program": "dft", "known_error": "We have no test on magnets, and in our tests on 54 other crystals with direct gaps over 1.2 eV, it missed the refractive index measured below the gap by 3% on average."}, "notes": ["Spin–orbit coupling, which is left out, may change the gap and this spectrum.", "The onsets share the error of HSE06's gap. In our one test on a magnet of a 4d or 5d metal HSE06's gap was about 2 eV wider than the measured one, and in 44 magnetic insulators of 3d metals it missed by 0.7 eV on average.", "The remaining notes are on the crystal's structure and ground state.", "With spin–orbit coupling a gap in r²SCAN is usually too narrow, so it needn't be nearer the real one than the gap without.", "The magnetic orders were compared without spin–orbit coupling, which is strong on Ir, and can change which is lowest.", "r²SCAN can choose the wrong magnetic order, or give one to a crystal that really has none."], "caution": "Some of these results are doubtful; see the notes after them.", "values": {"refractive_index_at_long_wavelengths": 2.0, "electronic_permittivity": 3.98, "refractive_index_at_589_nm": 2.18, "refractive_index_at_589_nm_by_polarisation": {"across c": 2.34, "along c": 1.82}, "birefringence_at_long_wavelengths": 0.374, "birefringence_at_589_nm": 0.519, "abbe_number": null, "onset_of_direct_absorption_at_1_per_μm_eV": 2.42, "onset_above_band_gap_eV": 0.03, "onset_of_direct_absorption_at_10_per_μm_eV": 2.5, "direct_absorption_at_589_nm_per_μm": 0, "efficiency_of_an_ideal_solar_cell_0.5_μm_thick_by_direct_absorption_percent": 9.1}, "structure": {"cell": {"a": 7.105, "c": 4.703}, "sites": [["Na", "8h", 0.1966, 0.4085, 0], ["Ir", "2a", 0, 0, 0], ["O", "8h", 0.0846, 0.7441, 0]], "relaxed_in": "r²SCAN", "starting_structure": "a calculated one from the Materials Project"}, "ground_state": {"method": "r²SCAN", "program": "dft", "energy_above_hull_meV_per_atom": 0, "magnetic_order": "antiferromagnetic"}, "notes_on_the_results": {"notes": ["Every transition is moved up by 1.33 eV, which makes the least direct gap 2.42 eV, as in HSE06. The band gap in HSE06 is 2.39 eV, and without phonons nothing is absorbed between the two.", "The transition across r²SCAN's least direct gap is weak: its Kane energy 2|p|²/m is 0.16 eV, as a mean over polarisations (0.24 across c and 0.00 along c). That is summed over the 2 transitions within about 0.03 eV of the lowest. The first transition at that point whose mean Kane energy is 1 eV or more lies 1.82 eV higher. But absorption is strong just above that gap, so the transition across the least direct gap doesn't describe the edge.", "Some polarisation reaches 1 per μm at 2.42 eV, and at 2.50 eV all of them do, a spread of 0.09 eV. By axis, it is first reached at 2.42 eV across c and 2.50 eV along c.", "Up to 9 eV, the mean ε₂, smoothed, has 9 peaks, of which the lowest in energy and the most prominent are 2.3 at 2.6 eV, 8.7 at 4.2 eV, 6.4 at 4.8 eV and 3.3 at 6.6 eV.", "The mean index rises by 0.4514 from 656 to 486 nm, for an Abbe number of 2.6, which doesn't count, since the crystal absorbs at or near those wavelengths.", "Sunlight (AM1.5G) offers 7.6 mA/cm² above the band gap of 2.39 eV, of which a film 500 nm thick on a mirror, with no reflection at its front, absorbs 4.8. With only the radiative loss of a perfect absorber with that gap, a film's efficiency would be 9.1%. That is as uncertain as the absorption near the edge.", "The shift exceeds the gap that it corrects, so the strength of the absorption near the edge is uncertain. Where that absorption is strong, the index is uncertain too, even at long wavelengths. In a magnet one shift for all transitions is crude, and those within an ion's own shell, which colour many such crystals, are missing. If p, d or f levels of Ir form a band edge, spin–orbit coupling mixes them, which can brighten a weak or forbidden transition, though not one that parity forbids, and can shrink the spread between polarisations.", "The remaining notes are on the crystal's structure and ground state.", "Learned potentials relaxed some other structures of this formula and put them higher, and DFT didn't calculate them, so one may still be lower.", "Without a U, the gap in r²SCAN of a compound with moments on an open d shell can be several times too narrow."]}, "run_times": {"this_property": ["HSE06 single point with band energies (18 atoms, 45 k-points, bands at 5 k-points, spin-polarised): 28 s on 16 vCPUs (AMD EPYC).", "r²SCAN single point with independent-particle optics, 2 runs (18 atoms, 160 k-points, spin-polarised): 13 s (1 k-point for the optics, 34 empty bands) and 5.4 min (63 empty bands) on 16 vCPUs (AMD EPYC).", "Together these used 97 vCPU-minutes."]}}